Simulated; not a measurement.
{"formula": "Sc2HfRh", "space_group": "P4/mmm", "property": "Bader charges", "method": {"name": "r²SCAN, with Bader's analysis of the density", "program": "our DFT code", "known_error": "In our tests on over 100 crystals, our DFT code's and VASP's mean charges of an element differed by 0.01 e in the median, and by about 0.3 e at most, in perchlorates, where our DFT code's match a calculation with all the electrons."}, "notes": ["A Bader charge is not an oxidation state: in a salt it's usually smaller, and in an alloy it also counts how the atoms share the space.", "Our own script averages the atoms' charges, and gives any maximum of the density on a bond between two like atoms of a non-metal or metalloid to those atoms.", "Electrons between the atoms, as in an electride, count as an atom's unless the density has a maximum there.", "The values leave out spin–orbit coupling."], "caution": "The crystal's structure or ground state is in some doubt; see the notes after the results.", "structure": {"cell": {"a": 3.225, "c": 7.648}, "sites": [["Sc", "2g", 0, 0, 0.2926], ["Hf", "1c", 0.5, 0.5, 0], ["Rh", "1d", 0.5, 0.5, 0.5]], "relaxed_in": "r²SCAN", "starting_structure": "a calculated one from the Alexandria database"}, "values": {"mean_charges_e": {"Sc": 1.38, "Hf": -0.83, "Rh": -1.93}, "mean_basin_volumes_Å3": {"Sc": 11.8, "Hf": 30.0, "Rh": 25.9}}, "ground_state": {"method": "r²SCAN", "program": "our DFT code", "energy_above_hull_meV_per_atom": 101, "magnetic_order": "antiferromagnetic", "kind_of_order_is_decided_in_this_method": false}, "notes_on_the_results": {"notes": ["The remaining notes are on the crystal's structure and ground state.", "The magnetic order is undecided, since the lowest states are too close to rank with confidence. Only some starts reach its moments, and DFT often gives such a metal moments that the real one lacks, so this one's may not be real."]}, "run_times": {"this_property": ["Our DFT code, r²SCAN single point with Bader charges, 2 runs (8 atoms, 1,728 k-points, spin-polarised): 29 to 32 s each on 16 vCPUs (AMD EPYC)."]}}